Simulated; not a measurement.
{"formula": "Ti3O3N2", "space_group": "Cm", "property": "point defect", "of": {"defect": "O on N's site", "site": ["N", "2a", 0.8192, 0, 0.0599]}, "method": {"name": "HSE06 supercell at one k-point, with the atoms held where r²SCAN left them after a search in PBEsol, and corrected for its size", "program": "VASP 6.6.1, with our DFT code for the band gap and the permittivities, and pydefect 0.10.1 for the correction"}, "notes": ["Only the nearest neighbours are listed, so longer bonds may be left out.", "In such a compound of Ti, HSE06's gap may be too wide as well as too narrow, and the levels' depths err with it.", "The remaining notes are on the crystal's structure and ground state.", "The gap in r²SCAN is typically 20 to 30% too narrow, by our tests."], "caution": "Some of these results are doubtful; see the notes after them.", "values": {"host_band_gap_eV": 2.98, "stable_charges": [1, 0], "further_charges_may_be_stable": true, "transition_levels": [{"charges": "+1/0", "above_valence_band_eV": 2.77, "below_conduction_band_eV": 0.21}]}, "structure": {"cell": {"a": 9.812, "b": 3.777, "c": 9.899, "beta": 90.57}, "sites": [["Ti", "2a", 0, 0, 0], ["Ti", "2a", 0.0079, 0, 0.3932], ["Ti", "2a", 0.0652, 0, 0.6951], ["Ti", "2a", 0.675, 0, 0.1936], ["Ti", "2a", 0.7204, 0, 0.4966], ["Ti", "2a", 0.73, 0, 0.8882], ["O", "2a", 0.1121, 0, 0.1842], ["O", "2a", 0.5503, 0, 0.0184], ["O", "2a", 0.6155, 0, 0.6898], ["O", "2a", 0.8186, 0, 0.3256], ["O", "2a", 0.909, 0, 0.8215], ["O", "2a", 0.9099, 0, 0.559], ["N", "2a", 0.1694, 0, 0.8663], ["N", "2a", 0.1708, 0, 0.5209], ["N", "2a", 0.5591, 0, 0.3649], ["N", "2a", 0.8192, 0, 0.0599]], "relaxed_in": "r²SCAN", "starting_structure": "a calculated one from the Alexandria database"}, "ground_state": {"method": "r²SCAN", "program": "our DFT code", "energy_above_hull_meV_per_atom": 36, "magnetic_order": "none"}, "notes_on_the_results": {"notes": ["Charges from +1 to −1 were calculated, in a supercell of 80 atoms whose images lie 9.8 Å apart. There, at one mean-value k-point, away from Γ, VASP relaxed twelve defect structures with PBEsol, and then, with r²SCAN, the best at each charge that the defect held. A relaxation stops, often at its first step in the second functional, once it is predicted to gain under 4 meV more in the first or 8 meV in the second, and that gain is counted. One that runs out of steps may have up to 50 meV left. The size correction (after Kumagai and Oba) uses a static permittivity of 26 to 57 by axis. Of three sites it is on the one that is lowest at a charge of +1, by 0.21 and 0.26 eV in PBEsol. Its other charges were started only there, and on another site its levels may differ. Of the four sites that N has, only three were calculated.", "VASP then ran HSE06 on two of the defect's structures and on the perfect cell, with the atoms held. Those are the states that were stable in r²SCAN or might become so, and the hybrid hasn't tested any other charge. The valence-band top is the perfect cell's highest level, moved by r²SCAN's step from its k-point to the true top, and the gap of 3.0 eV is HSE06's by our DFT code.", "As the Fermi level rises through the gap, the defect's charge goes from +1 to 0. (+1/0) lies 2.77 eV above the valence-band top and 0.21 eV below the conduction-band bottom. No negative state was found to be stable in the gap (but no starting structure put a second electron into the first one's distortion).", "Counting from the valence-band top, the study from r²SCAN's energies, in the same gap, has (+1/0) at 2.83 eV. That study's energy at a charge of 0 isn't plain r²SCAN's, whose self-interaction tends to spread a carrier. The trapped electron's energy is taken from its orbital, as calculated in the same structure without that carrier. Not all of that study's levels are settled.", "At a charge of +1, it has 3 Ti at 1.93 to 2.03 Å, where N had 3 Ti at 1.88 to 1.95 Å. At a charge of 0, with one unpaired electron and 56% of the atoms' spin on one Ti, it has 3 Ti at 1.93 to 2.00 Å, where N had 3 Ti at 1.88 to 1.95 Å.", "At a charge of 0, HSE06 leaves a force of 0.7 eV/Å, net of any in the perfect cell, on an atom, so that state might gain up to some tenths of an eV by relaxing.", "At a charge of −1 the extra electrons spread widely from each of the search's usual starting structures that settled in PBEsol, whose conduction band lies too low. So four distorted starting structures were relaxed again at a k-point where that band lies 0.06 eV higher. None gave a settled structure with those electrons localised in the gap. A DX centre isn't ruled out.", "The remaining notes are on the crystal's structure and ground state.", "Another structure of this formula, one from the Materials Project in space group Cm too but with its atoms arranged differently, lies 26 meV per atom below the crystal."], "on_the_method": {"known_error": "This sort of defect wasn't checked systematically, but donors' levels deeper than 0.1 eV were 0.3 eV from measured ones on average, and anion vacancies' 0.5 eV."}}, "run_times": {"this_property": ["Our DFT code, r²SCAN single point (16 atoms, 48 k-points): 12 s on 4 vCPUs (AMD EPYC).", "Our DFT code, HSE06 single point with band energies (16 atoms, 60 k-points, bands at 4 k-points): 2.1 min on 16 vCPUs (AMD EPYC).", "Our DFT code, r²SCAN single point with band energies (16 atoms, 108 k-points, bands at 4 k-points): 21 s on 4 vCPUs (AMD EPYC).", "Our DFT code, r²SCAN DFPT Γ-point phonons, permittivity and Born charges with their ground state (16 atoms, 80 k-points, further k-points of its own for the field's response): 61 s on 16 vCPUs (AMD EPYC).", "pydefect, finite-size charge corrections, 18 runs: 2 to 3 s each on 4 vCPUs, summing to 43 s.", "Its runs, timed or not, include those on the perfect crystal, and the semilocal search for the defect's structures."]}}